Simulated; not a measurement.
{"formula": "NiPd2", "space_group": "I4/mmm", "property": "orbital make-up of the electronic states", "method": {"name": "r²SCAN, with Löwdin's projections of the states", "program": "our DFT code", "known_error": "In our tests on 61 crystals, our DFT code and VASP agreed within 0.05 eV on a centre and 1 point on a share nine times in ten, but another choice of orbitals often changes a share by 10 to 60% of itself, and typically moves a centre by 0.1 eV, or by 0.3 for an early metal's d and 0.7 for a metal's p."}, "notes": ["Our DFT code projects the states on free atoms' orbitals, made orthogonal by Löwdin's method, and our own script averages over energy, so counts and shares are approximate.", "A shell's centre is the mean energy of the middle 80% of its filled states, over all its element's atoms, and its marks are the means around their 10% and 90% points. Its count includes its share of the bonds, so a formally empty shell has one too.", "Energies are from the Fermi level, and states are counted down to −12 eV. A shell may have gaps between its marks, so its centre is a mean and needn't be a level. Weight in a distant band can pull a mark far out, and the centre too.", "Densities of states are of both spins, and are converged to about 5%, except beside narrow peaks and in dips. Those at the Fermi level are averaged over about 0.1 eV, so beside a steep edge they take in its tail.", "The rest of the states lies in shells that aren't named, such as most elements' outer s, or in no orbital, as between the atoms. Most metals' empty p shells aren't projected on, so their neighbours' counts and shares take in part of that weight.", "The remaining notes are on the crystal's structure and ground state.", "r²SCAN can give a metal moments that are too large, or that the real one lacks, and can choose the wrong order."], "structure": {"cell": {"a": 2.742, "c": 10.868}, "sites": [["Ni", "2a", 0, 0, 0], ["Pd", "4e", 0, 0, 0.3438]], "relaxed_in": "r²SCAN", "starting_structure": "a calculated one from the Alexandria database"}, "values": {"filled_shells": {"Ni 3d": {"electrons_per_atom": 8.7, "centre_eV": -2.14, "lower_mark_eV": -4.3, "upper_mark_eV": -0.6}, "Pd 4d": {"electrons_per_atom": 9.3, "centre_eV": -2.92, "lower_mark_eV": -4.9, "upper_mark_eV": -0.9}}, "states_at_the_fermi_level_per_eV_per_atom": 0.84, "mean_states_per_eV_per_atom_in_ranges_from_the_fermi_level": {"−1.5 to 0 eV": 1.73, "−0.3 to 0 eV": 0.97, "0 to 0.3 eV": 0.93, "0 to 1.5 eV": 0.56}, "shares_at_the_fermi_level_percent": {"Ni 3d": 49, "Pd 4d": 40, "the rest": 11}, "states_at_the_fermi_level_per_eV_per_atom_of_its_element": {"Ni 3d": 1.24, "Pd 4d": 0.51}}, "ground_state": {"method": "r²SCAN", "program": "our DFT code", "energy_above_hull_meV_per_atom": 4, "magnetic_order": "ferromagnetic"}, "notes_on_the_results": {"notes": ["Within 1.5 eV of the Fermi level the density of states, per eV and atom and averaged over about 0.1 eV, is highest (2.52) at −1.05 eV. Within 1.5 eV of the Fermi level it is lowest (0.24) at the upper end of that range."]}, "run_times": {"this_property": ["Our DFT code, r²SCAN single point with density of states (3 atoms, 13×13×13 k-mesh, 25×25×25 k-mesh for the density of states, spin-polarised): 18 s on 16 vCPUs (AMD EPYC)."]}}